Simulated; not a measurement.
{"formula": "Na2Zn(CO3)2", "space_group": "R-3", "property": "Bader charges", "method": {"name": "r²SCAN, with Bader's analysis of the density", "program": "our DFT code", "known_error": "In our tests on over 100 crystals, our DFT code's and VASP's mean charges of an element differed by 0.01 e in the median, and by about 0.3 e at most, in perchlorates, where our DFT code's match a calculation with all the electrons."}, "notes": ["A Bader charge is not an oxidation state: in a salt it's usually smaller, and in an alloy it also counts how the atoms share the space.", "Our own script averages the atoms' charges, and gives any maximum of the density on a bond between two like atoms of a non-metal or metalloid to those atoms.", "The remaining notes are on the crystal's structure and ground state.", "The gap in r²SCAN is typically 20 to 30% too narrow, by our tests."], "values": {"mean_charges_e": {"Na": 0.89, "Zn": 1.47, "C": 2.36, "O": -1.33}, "mean_basin_volumes_Å3": {"Na": 8.1, "Zn": 8.7, "C": 3.1, "O": 13.8}}, "structure": {"cell": {"a": 4.918, "c": 16.318}, "sites": [["Na", "6c", 0, 0, 0.1938], ["Zn", "3a", 0, 0, 0], ["C", "6c", 0, 0, 0.4094], ["O", "18f", 0.0462, 0.441, 0.2554]], "relaxed_in": "r²SCAN", "starting_structure": "a calculated one, made by putting other elements into a structure from the Materials Project or the Crystallography Open Database and relaxing it with the learned potential PET-OMat"}, "ground_state": {"method": "r²SCAN", "program": "our DFT code", "energy_above_hull_meV_per_atom": 2, "magnetic_order": "none"}, "run_times": {"this_property": ["Our DFT code, r²SCAN single point with Bader charges (11 atoms, 432 k-points): 38 s on 4 vCPUs (Intel Xeon)."]}}